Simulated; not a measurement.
{"material": "amorphous SiO₂/largely crystalline HfO₂ with an oxide layer of 75% Tb and 25% Mg", "family": "dipole layers between amorphous silica and largely crystalline hafnia", "design": {"dopant": "Tb", "codopant": "Mg", "share": 25}, "added_cations_1e14_per_cm2": {"Mg": 1.81, "Tb": 5.44}, "method": "Learned potentials made this structure. NEP89 quenched the two films, and PET-MAD relaxed them, and then, with every mass set to 25 u, melted the middle of the stack at 5000 K, held it at 3200 K for 4.5 ps, cooled it to 1400 K in 9 ps and then to 100 K, and relaxed it. r²SCAN in our DFT code at 500 eV (PAW, Γ point, dipole correction) then relaxed it for up to 12 steps, towards 0.12 eV/Å. Atoms tagged 0 stayed where the potentials put them, and those tagged 2 moved as one body. The undoped stacks' and crystalline oxides' values were calculated beforehand in our DFT code, with the same PAW files. A threshold shift is the vacuum step of a blank, which is the same stack with a layer of HfO₂, less this stack's. The learned potential is poor for open 4f shells, so it melted Y in place of Tb, and only the DFT relaxation tells the two apart. There Tb is trivalent, with its 4f electrons held in the core, so their levels are left out of the gap.", "check_against_measurements": "This method missed its check: for six elements, differences between mean shifts were 0.32 V off, where 0.25 was allowed and predicting no change gives 0.44. That supports a large change's direction, and not its size. The other quantities are unchecked. No measured shift was compared for Tb.", "limits": "There is no silicon channel, gate metal or fixed charge, and the layer was put at the interface by hand. The potentials have no explicit long-range electrostatics. PET-MAD's energies favour large dipoles more than r²SCAN's do, so it probably exaggerates differences between layers. The slab's free faces can set its gap. The melt's height is fixed by an assumed volume for each oxide, which the added thickness mostly repeats.", "note": "This is one small glass. Its step scatters from glass to glass by 0.6 to 1.2 V, depending on the layer, so only the mean of many is a prediction. A state's shares are as our DFT code divides it among the atoms, and another division would give other shares.", "caution": "Some of these results are doubtful; see the notes after them.", "zero_of_the_shifts": "The blank only adds HfO₂ to HfO₂, which should shift nothing, yet its vacuum step lies 0.26 ± 0.05 V from that of the stack with no layer, for an unknown cause. So the zero of these shifts is unsure by about that much, and those from the blank were mostly more negative than the measured ones.", "threshold_shift_of_all_cells_V": {"mean": -0.389, "standard_error": 0.071, "cells": 128, "mean_from_the_stack_with_no_layer": -0.124}, "r2SCAN": {"vacuum_step_hafnia_less_silica_eV": 0.288, "slab_gap_eV": 3.83, "highest_filled_state_shares": {"O": 0.93, "Si": 0.0, "Hf": 0.06, "Tb": 0.01, "Mg": 0.0}, "lowest_empty_state_shares": {"O": 0.59, "Si": 0.09, "Hf": 0.25, "Tb": 0.05, "Mg": 0.01}, "threshold_shift_V": -1.812, "largest_force_left_eV_per_angstrom": 0.081, "dopants": {"Mg": {"effective_coordination_number": 4.76, "oxygen_bond_angstrom": 2.062, "share_of_its_oxygens_on_Si": 0.2, "share_of_its_oxygens_on_Hf": 1.0}, "Tb": {"effective_coordination_number": 5.41, "oxygen_bond_angstrom": 2.295, "share_of_its_oxygens_on_Si": 0.46, "share_of_its_oxygens_on_Hf": 0.58}}, "Si_O_Si_bridges": 39, "oxygens_on_one_Si": 18, "O_O_bonds": 0}, "structure_from_the_learned_potentials": {"cell_angstrom": [10.5, 10.5, 29.0], "elements": "O Si Si O O O Si O O O O Si O Si Si O Si Si O O O Si Si O O O O O O O O O Si O O O Si Si O O O Si O O O O Si O Si O Si O O O O Si O O Si Si O O Si Si O O Si O Si O O O Hf O O Hf O O Hf O O O Hf Hf Hf O O Hf O O Hf O O Hf O O O Hf O O O O O O Hf Hf O O O O O O O O O O O Hf Hf O O O O O O Hf Hf O O Hf O O Hf Hf Hf O O O O Hf O Hf Hf Hf O Tb O O Tb O O O O Mg Tb Mg Tb Tb Tb O O O O", "tags": "1101111001111010111110111011011110010100000000110000011001111100100100001221221122211221221112221111111221112112122212211121221222112222211112211111111111111111111", "positions_angstrom": [[0.863, 2.539, 10.026], [1.821, 8.081, 9.383], [0.545, 3.571, 8.853], [4.299, 2.22, 12.981], [0.165, 4.929, 9.838], [7.342, 5.574, 11.942], [7.595, 4.063, 11.401], [4.433, 6.752, 5.266], [5.133, 9.379, 5.762], [8.494, 9.075, 10.462], [4.89, 5.508, 9.498], [10.147, 6.287, 10.526], [0.588, 2.069, 12.654], [8.955, 9.348, 6.903], [7.024, 9.938, 13.409], [5.259, 4.156, 5.322], [4.061, 6.217, 14.502], [4.013, 3.311, 14.172], [4.637, 7.504, 11.18], [6.525, 3.151, 12.191], [7.313, 3.141, 17.097], [8.358, 6.497, 8.157], [4.119, 8.998, 11.064], [8.695, 1.631, 18.342], [5.15, 3.255, 15.345], [4.256, 7.725, 7.704], [8.716, 6.558, 9.707], [3.559, 7.545, 13.774], [6.817, 6.023, 8.08], [8.576, 10.132, 13.772], [9.762, 0.733, 10.746], [7.269, 6.04, 20.109], [5.851, 0.488, 9.475], [9.848, 2.943, 7.879], [9.446, 10.3, 8.117], [5.453, 9.57, 10.186], [4.066, 5.213, 5.7], [5.572, 1.866, 12.005], [5.896, 3.523, 7.733], [5.955, 1.586, 5.807], [10.474, 4.151, 5.59], [6.244, 3.152, 6.187], [1.408, 8.662, 7.94], [2.59, 8.597, 5.699], [10.284, 9.016, 5.978], [8.441, 7.936, 7.477], [7.124, 2.203, 18.434], [3.929, 9.881, 12.392], [6.064, 0.06, 6.421], [7.864, 3.404, 6.0], [1.165, 8.214, 6.407], [2.559, 4.74, 5.253], [1.379, 4.453, 7.756], [7.435, 0.787, 9.469], [5.146, 1.627, 10.424], [1.242, 4.994, 6.204], [0.971, 6.608, 6.236], [2.508, 6.617, 9.253], [10.293, 2.205, 11.276], [8.809, 10.437, 9.667], [9.056, 3.293, 11.426], [7.166, 4.097, 9.831], [9.262, 3.897, 6.665], [3.867, 6.323, 8.493], [2.739, 9.137, 10.175], [5.434, 0.229, 7.921], [4.122, 8.143, 6.106], [0.511, 7.71, 10.27], [6.134, 4.733, 8.794], [9.126, 5.378, 7.306], [7.634, 10.082, 6.264], [3.843, 5.244, 7.3], [2.609, 7.745, 17.278], [5.5, 7.442, 21.93], [5.499, 10.165, 21.737], [1.283, 1.234, 14.359], [9.0, 7.441, 21.929], [7.252, 4.955, 23.692], [1.962, 4.821, 19.524], [7.157, 0.729, 20.032], [9.002, 10.165, 21.738], [0.249, 2.514, 23.742], [9.0, 3.662, 23.319], [0.028, 2.382, 17.625], [6.124, 7.733, 16.902], [3.749, 4.956, 23.692], [8.998, 2.191, 21.929], [4.014, 9.413, 14.345], [3.749, 7.764, 23.744], [7.249, 2.514, 23.747], [8.988, 10.346, 19.571], [0.229, 0.72, 20.099], [5.788, 1.275, 18.031], [9.001, 8.911, 23.32], [0.25, 7.764, 23.743], [0.251, 10.206, 23.694], [10.468, 1.204, 15.777], [2.051, 10.463, 19.487], [3.803, 5.842, 20.021], [2.668, 2.921, 15.021], [1.678, 1.308, 17.968], [6.693, 3.349, 19.507], [8.882, 8.411, 19.72], [0.249, 4.956, 23.692], [2.0, 3.661, 23.318], [5.698, 5.08, 19.617], [1.788, 6.017, 17.931], [7.022, 8.443, 12.691], [7.25, 10.204, 23.694], [0.322, 6.236, 20.117], [3.726, 0.916, 20.16], [9.002, 4.915, 21.734], [3.001, 0.354, 15.27], [2.001, 10.164, 21.737], [5.5, 4.916, 21.736], [5.5, 2.191, 21.931], [3.13, 6.031, 15.833], [5.5, 3.662, 23.319], [7.249, 6.327, 22.218], [9.816, 6.524, 12.056], [9.88, 9.675, 17.855], [1.742, 8.518, 19.018], [2.0, 2.19, 21.929], [7.734, 8.098, 15.93], [3.75, 2.515, 23.745], [3.75, 1.075, 22.22], [5.361, 10.323, 19.466], [7.25, 7.763, 23.746], [1.999, 4.915, 21.736], [2.0, 8.911, 23.32], [0.844, 9.892, 13.815], [3.912, 4.835, 13.615], [0.249, 6.326, 22.218], [5.501, 8.912, 23.32], [0.248, 1.076, 22.219], [1.999, 7.442, 21.927], [3.75, 10.205, 23.695], [9.299, 6.173, 17.839], [8.247, 5.054, 15.166], [10.309, 7.683, 18.665], [0.84, 7.952, 16.505], [7.249, 1.076, 22.22], [3.749, 6.327, 22.218], [6.563, 4.533, 16.041], [5.953, 5.76, 17.584], [9.708, 9.444, 15.661], [3.121, 3.631, 18.216], [6.104, 8.726, 18.587], [3.701, 1.586, 17.108], [0.229, 3.707, 19.172], [6.491, 0.605, 12.412], [3.656, 10.019, 18.162], [0.481, 3.894, 16.404], [2.382, 4.41, 16.567], [6.737, 7.558, 10.754], [9.15, 5.093, 19.695], [7.827, 6.711, 13.855], [10.034, 8.807, 12.456], [10.188, 5.888, 15.964], [5.924, 9.882, 14.603], [9.756, 7.576, 14.344], [5.685, 6.261, 14.938], [4.313, 8.344, 16.228]]}, "structure_after_r2SCAN": {"cell_angstrom": [10.5, 10.5, 29.0], "elements": "O Si Si O O O Si O O O O Si O Si Si O Si Si O O O Si Si O O O O O O O O O Si O O O Si Si O O O Si O O O O Si O Si O Si O O O O Si O O Si Si O O Si Si O O Si O Si O O O Hf O O Hf O O Hf O O O Hf Hf Hf O O Hf O O Hf O O Hf O O O Hf O O O O O O Hf Hf O O O O O O O O O O O Hf Hf O O O O O O Hf Hf O O Hf O O Hf Hf Hf O O O O Hf O Hf Hf Hf O Tb O O Tb O O O O Mg Tb Mg Tb Tb Tb O O O O", "tags": "1101111001111010111110111011011110010100000000110000011001111100100100001221221122211221221112221111111221112112122212211121221222112222211112211111111111111111111", "positions_angstrom": [[0.88, 2.518, 10.011], [1.809, 8.065, 9.382], [0.545, 3.571, 8.853], [4.36, 1.994, 12.954], [0.176, 4.904, 9.83], [7.354, 5.466, 11.939], [7.614, 3.969, 11.382], [4.433, 6.752, 5.266], [5.133, 9.379, 5.762], [8.471, 9.023, 10.428], [4.88, 5.479, 9.484], [10.148, 6.249, 10.515], [0.604, 1.939, 12.653], [8.955, 9.348, 6.903], [7.054, 9.819, 13.423], [5.259, 4.156, 5.322], [4.154, 5.926, 14.49], [4.069, 3.057, 14.153], [4.609, 7.425, 11.061], [6.578, 3.025, 12.178], [7.458, 2.625, 16.853], [8.358, 6.497, 8.157], [4.117, 8.928, 11.034], [8.761, 1.185, 18.336], [5.214, 2.987, 15.308], [4.256, 7.725, 7.704], [8.726, 6.517, 9.697], [3.741, 7.267, 13.734], [6.817, 6.023, 8.08], [8.604, 9.97, 13.814], [9.783, 0.675, 10.723], [7.392, 5.48, 20.098], [5.862, 0.432, 9.475], [9.848, 2.943, 7.879], [9.446, 10.3, 8.117], [5.452, 9.513, 10.167], [4.066, 5.213, 5.7], [5.643, 1.727, 11.993], [5.896, 3.523, 7.733], [5.955, 1.586, 5.807], [10.474, 4.151, 5.59], [6.244, 3.152, 6.187], [1.408, 8.662, 7.94], [2.59, 8.597, 5.699], [10.284, 9.016, 5.978], [8.441, 7.936, 7.477], [7.213, 1.76, 18.207], [3.955, 9.705, 12.42], [6.064, 0.06, 6.421], [7.864, 3.404, 6.0], [1.165, 8.214, 6.407], [2.559, 4.74, 5.253], [1.379, 4.453, 7.756], [7.44, 0.746, 9.457], [5.165, 1.56, 10.423], [1.242, 4.994, 6.204], [0.971, 6.608, 6.236], [2.492, 6.605, 9.224], [10.33, 2.131, 11.268], [8.809, 10.394, 9.665], [9.086, 3.22, 11.393], [7.164, 4.065, 9.817], [9.262, 3.897, 6.665], [3.867, 6.323, 8.493], [2.73, 9.121, 10.166], [5.434, 0.229, 7.921], [4.122, 8.143, 6.106], [0.501, 7.672, 10.262], [6.134, 4.733, 8.794], [9.126, 5.378, 7.306], [7.634, 10.082, 6.264], [3.843, 5.244, 7.3], [2.714, 7.417, 17.292], [5.607, 6.895, 21.931], [5.605, 9.618, 21.738], [1.337, 1.006, 14.335], [9.106, 6.894, 21.93], [7.358, 4.409, 23.693], [2.065, 4.404, 19.526], [7.242, 0.123, 20.078], [9.109, 9.618, 21.738], [0.356, 1.968, 23.743], [9.106, 3.116, 23.32], [0.122, 1.974, 17.634], [6.169, 7.296, 16.904], [3.855, 4.409, 23.693], [9.104, 1.644, 21.93], [4.083, 9.152, 14.356], [3.855, 7.217, 23.745], [7.356, 1.967, 23.748], [9.075, 9.869, 19.598], [0.319, 0.243, 20.112], [5.946, 0.711, 17.942], [9.108, 8.365, 23.321], [0.357, 7.217, 23.744], [0.357, 9.66, 23.695], [10.554, 0.872, 15.772], [2.132, 10.004, 19.5], [3.909, 5.347, 20.03], [2.722, 2.647, 14.971], [1.753, 0.888, 17.998], [6.698, 2.841, 19.298], [8.965, 7.923, 19.704], [0.355, 4.41, 23.693], [2.107, 3.115, 23.319], [5.789, 4.586, 19.602], [1.951, 5.636, 17.942], [7.035, 8.312, 12.725], [7.356, 9.658, 23.695], [0.423, 5.757, 20.1], [3.845, 0.417, 20.135], [9.108, 4.369, 21.735], [3.02, 0.062, 15.268], [2.107, 9.618, 21.738], [5.607, 4.369, 21.737], [5.607, 1.644, 21.932], [3.204, 5.717, 15.801], [5.607, 3.116, 23.32], [7.356, 5.78, 22.219], [9.795, 6.435, 12.039], [9.988, 9.249, 17.881], [1.813, 8.068, 19.052], [2.107, 1.643, 21.93], [7.731, 7.849, 15.949], [3.856, 1.968, 23.746], [3.856, 0.529, 22.221], [5.474, 9.826, 19.476], [7.357, 7.217, 23.747], [2.105, 4.369, 21.736], [2.106, 8.365, 23.32], [0.932, 9.693, 13.726], [3.981, 4.571, 13.572], [0.355, 5.779, 22.218], [5.607, 8.365, 23.321], [0.355, 0.529, 22.22], [2.106, 6.895, 21.928], [3.856, 9.659, 23.696], [9.443, 5.741, 17.774], [8.355, 4.789, 15.113], [10.411, 7.234, 18.668], [0.961, 7.591, 16.486], [7.355, 0.529, 22.221], [3.856, 5.78, 22.219], [6.701, 4.165, 15.981], [6.1, 5.288, 17.564], [9.774, 9.147, 15.708], [3.231, 3.204, 18.192], [6.03, 8.133, 18.66], [3.777, 1.167, 17.154], [0.334, 3.268, 19.171], [6.581, 0.466, 12.364], [3.68, 9.534, 18.126], [0.592, 3.51, 16.428], [2.505, 4.066, 16.585], [6.741, 7.459, 10.783], [9.263, 4.625, 19.697], [7.887, 6.53, 13.885], [10.012, 8.702, 12.462], [10.351, 5.523, 15.889], [5.929, 9.806, 14.584], [9.817, 7.381, 14.345], [5.772, 5.92, 14.957], [4.429, 8.015, 16.185]]}, "notes_on_the_results": {"known_limit": "Where our DFT code holds a lanthanide's 4f shell in the core, it uses pslibrary's PAW files with an added f projector. That projector was set by agreement with VASP, so a repeat in VASP isn't wholly independent. "}, "run_times": ["melt and quench of 2 cells with the learned potential PET-MAD, 64 runs (163 atoms): 2,876 to 5,284 s each on 4 vCPUs (AMD EPYC, Intel Xeon).", "r²SCAN relaxation in our DFT code, 128 runs (163 atoms): 132 to 1,214 s each on 16 vCPUs (AMD EPYC, Intel Xeon).", "HSE06 single point in our DFT code, 4 runs (163 atoms): 536 to 1,090 s each on 16 vCPUs (AMD EPYC, Intel Xeon)."]}